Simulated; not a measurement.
{"formula": "BaGeTeO6", "space_group": "P-6c2", "property": "Seebeck coefficient against doping and temperature", "of": {"carriers": "electrons"}, "method": {"name": "Boltzmann equation at a constant relaxation time, on HSE06's bands with spin–orbit coupling, as our own script fitted them to its levels and r²SCAN's", "program": "The DFT code and BoltzTraP2 26.3.1", "known_error": "In our only tests with gaps over 1 eV in r²SCAN, on three oxides and TiCoSb, whose gaps reach 2.2 eV, it fell short of all 14 measured coefficients, typically by a third. Our checks add no k-points between the lines that a note describes, so a value can occasionally be off by several times what they show, above all where many bands cross near an edge, as in a supercell."}, "notes": ["Each mass is that of one parabolic band with as many electrons and the same conductivity or Seebeck coefficient.", "The values without an axis are for grains of all orientations side by side.", "While one sign of carrier conducts, the coefficient depends on how the relaxation time changes with energy, and not on its length. The second set of values has scattering in proportion to the density of states, which in doped crystals missed measurements by more, nearly always falling short, and sometimes had the wrong sign.", "The highest power factor is sought among the dopings of 10¹⁷ to 10²¹ per cm³ that give the coefficient the carriers' own sign, and leave the Fermi level within 0.5 eV of the gap.", "Doping only moves the Fermi level in the static crystal's bands, which is crude at 10²¹ per cm³. Phonon drag and polarons are left out, and whether the crystal can be so doped or so heated isn't calculated.", "The remaining notes are on the crystal's structure and ground state.", "The gap in r²SCAN is typically 20 to 30% too narrow, by our tests."], "values": {"net_doping_per_cm3": [1e+18, 1e+19, 1e+20, 1e+21], "seebeck_coefficient_microvolt_per_K": {"300 K": [-402, -211, -69, null], "600 K": [-493, -298, -125, null], "900 K": [-548, -351, -168, null]}, "seebeck_coefficient_with_scattering_by_density_of_states_microvolt_per_K": {"300 K": [-355, -168, -41, null], "600 K": [-442, -248, -83, null], "900 K": [-493, -297, -117, null]}, "seebeck_coefficient_by_axis_microvolt_per_K": {"a": {"300 K": [-402, -212, -69, null], "600 K": [-494, -299, -126, null], "900 K": [-550, -353, -170, null]}, "c": {"300 K": [-401, -210, null, null], "600 K": [-491, -296, null, null], "900 K": [-543, -346, -161, null]}}, "conductivity_over_relaxation_time_1e18_per_ohm_m_s": {"300 K": [0.056, 0.56, 5.2, null], "600 K": [0.053, 0.53, 5.0, null], "900 K": [0.051, 0.5, 4.8, null]}, "conductivity_over_relaxation_time_by_axis_1e18_per_ohm_m_s": {"a": {"300 K": [0.062, 0.62, 5.8, null], "600 K": [0.06, 0.59, 5.6, null], "900 K": [0.057, 0.56, 5.4, null]}, "c": {"300 K": [0.044, 0.44, 4.0, null], "600 K": [0.041, 0.41, 3.8, null], "900 K": [0.039, 0.38, 3.6, null]}}, "fermi_level_above_the_conduction_band_bottom_eV": {"300 K": [-0.05, 0.01, 0.15, null], "600 K": [-0.17, -0.04, 0.13, null], "900 K": [-0.3, -0.12, 0.1, null]}, "conductivity_mass_in_electron_masses": {"300 K": [0.5, 0.51, 0.54, null], "600 K": [0.53, 0.53, 0.56, null], "900 K": [0.56, 0.56, 0.59, null]}, "seebeck_mass_in_electron_masses": {"300 K": [0.49, 0.49, 0.51, null], "600 K": [0.5, 0.5, 0.51, null], "900 K": [0.51, 0.51, 0.52, null]}, "highest_power_factor_over_relaxation_time_1e10_W_per_m_K2_s": {"300 K": 2.9, "600 K": 7.9, "900 K": 14}, "doping_at_that_power_factor_per_cm3": {"300 K": 3e+19, "600 K": 9e+19, "900 K": 1e+20}, "seebeck_coefficient_at_that_power_factor_microvolt_per_K": {"300 K": -134, "600 K": -135, "900 K": -141}, "gap_of_these_bands_eV": 4.95}, "structure": {"cell": {"a": 5.109, "c": 11.669}, "sites": [["Ba", "2b", 0, 0, 0.25], ["Ge", "2c", "1/3", "2/3", 0], ["Te", "2e", "2/3", "1/3", 0], ["O", "12l", 0.0039, 0.3885, 0.093]], "relaxed_in": "r²SCAN", "starting_structure": "a calculated one from the Open Quantum Materials Database"}, "ground_state": {"method": "r²SCAN", "program": "dft", "energy_above_hull_meV_per_atom": 0, "magnetic_order": "none"}, "notes_on_the_results": {"notes": ["The bands are r²SCAN's, corrected by a fit to HSE06's own levels at 38 k-points. Near the edges the fit misses a point that is left out of it by about 4 meV, on average.", "The bands have a gap of 4.95 eV, against a gap of 3.87 eV in r²SCAN with spin–orbit coupling.", "Within 0.3 eV of their bottom, the conduction bands have minima at Γ (one valley).", "The sums count the calculated bands' states within 1.2 eV of the band edges, with BoltzTraP2's limit on the Fermi function's argument (fd._FD_XMAX) set to 60. For the second set, our script finds the mean squared velocity at each energy in bins of 0.005 meV, on up to eight randomly shifted k-meshes.", "BoltzTraP2 interpolated the bands from 126 k-points that symmetry leaves distinct, and misses further points near the edges by about 4 meV. The crystal's lattice planes lie up to 11.7 Å apart, so each k-point near a band edge was put on a line of 16 across the zone, at right angles to those planes. As a check, the sums were repeated with lines of half as many, and with a Fourier series that is smoother from one line to the next, each time with other random shifts. That changes the given tables of Seebeck coefficients and conductivities by 5% or less, with a coefficient's size taken as at least 86 μV/K and at most 500. Any that it changes by over 5%, or doesn't give, is null, as is an axis's coefficient wherever its conductivity is. So is any mass or power factor that rests on one, or itself changes by over 10%, or whose best doping isn't settled.", "A Seebeck coefficient is also null where the Fermi level would lie over 0.5 eV beyond the gap, which wasn't calculated."]}, "run_times": {"this_property": ["r²SCAN+SOC single point with band energies, 4 runs (18 atoms, 50 k-points): from 21 s (bands at 8 k-points) to 2.9 min (bands at 81 k-points) on 16 vCPUs, summing to 4.8 min.", "Gaussian-process model of a hybrid's correction to the bands, 3 runs: 1 to 2 s each on 4 vCPUs (AMD EPYC), summing to 5 s.", "HSE06+SOC single point with band energies, 4 runs (18 atoms, 32 k-points, light settings): from 2.8 min to 3.5 min (both of those: bands at 6 k-points) on 32 vCPUs (AMD EPYC), summing to 12 min.", "BoltzTraP2, band interpolation and Boltzmann transport, 3 runs (18 atoms, 38 bands): from 49 s to 67 s (both of those: 126 irreducible k-points) on 4 vCPUs (AMD EPYC), summing to 3.0 min.", "BoltzTraP2, band interpolation and search for valleys (18 atoms, 38 bands, 51 irreducible k-points): 4 s on 4 vCPUs (AMD EPYC).", "Together these used 8.0 vCPU-hours."]}}